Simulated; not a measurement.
{"formula": "ZnSnSbAs", "space_group": "Cc", "property": "point defect", "of": {"defect": "O on Sb's site"}, "method": {"name": "r²SCAN+rVV10 supercell at one k-point, searched from several starting structures in PBEsol, corrected for its size, and set against HSE06's band edges", "program": "VASP 6.6.1, with our DFT code for the band edges and the permittivity, and pydefect 0.10.1 for the correction"}, "notes": ["O₂ is taken as no richer than at 1000 K and 1 bar, and all else is at 0 K.", "The remaining notes are on the crystal's structure and ground state.", "The ground state's two gaps alone don't show whether spin–orbit coupling has inverted the bands.", "With spin–orbit coupling a gap in r²SCAN+rVV10 is usually too narrow, unless the bands are inverted, so it needn't be nearer the real one than the gap without."], "caution": "Some of these results are doubtful; see the notes after them.", "values": {"host_band_gap_eV": 0.51, "stable_charges": [1, -1], "transition_levels": [{"charges": "+1/-1", "above_valence_band_eV": 0.14, "below_conduction_band_eV": 0.38}], "formation_energy_with_fermi_level_at_valence_band_top_eV": {"+1": 2.08, "0": 2.32, "-1": 2.35, "-2": 3.14, "-3": 3.97}, "formation_energy_with_fermi_level_in_mid_gap_eV": 2.09, "growth_for_these_energies": {"favours_the_defect": "most", "chemical_potentials_from_elements_at_0_K_eV": {"O": -3.02, "Sb": 0.0}, "in_equilibrium_with": ["the phases into which the crystal would decompose, in its place", "solid ZnSnSb₂ from the Materials Project", "solid ZnO from the Materials Project", "solid SnSb from the Materials Project"]}, "capture_of_a_carrier": {"charge_before": 1, "captures": "electron", "zero_phonon_line_eV": 0.27, "relaxation_energy_eV": 0.24, "mean_phonon_energy_meV": 13, "huang_rhys_factor": 19.1, "classical_barrier_to_nonradiative_capture_eV": 0.0, "emission_peak_if_radiative_eV": null, "emission_width_at_300_K_eV": null}}, "structure": {"cell": {"a": 8.575, "b": 8.574, "c": 7.418, "beta": 125.18}, "sites": [["Zn", "4a", 0, 0.1393, 0], ["Sn", "4a", 0.025, 0.3851, 0.5], ["Sb", "4a", 0.1249, 0.1114, 0.7507], ["As", "4a", 0.1498, 0.3632, 0.2494]], "relaxed_in": "r²SCAN+rVV10", "starting_structure": "a calculated one from the Open Quantum Materials Database"}, "ground_state": {"method": "r²SCAN+rVV10", "program": "our DFT code", "energy_above_hull_meV_per_atom": 12, "magnetic_order": "none"}, "notes_on_the_results": {"notes": ["Charges from +1 to −3 were calculated, in a supercell of 48 atoms whose images lie 11.3 Å apart. There, at one mean-value k-point, away from Γ, VASP relaxed 17 defect structures with PBEsol, and then, with r²SCAN+rVV10, the best at each charge that the defect held. A relaxation stops, often at its first step in the second functional, once it is predicted to gain under 4 meV more in the first or 8 meV in the second, and that gain is counted. One that runs out of steps may have up to 50 meV left. The size correction (after Kumagai and Oba) uses a static permittivity of 14.4 to 17.0 by axis, from our DFT code's perturbation theory with r²SCAN. That functional gives this crystal a direct gap of only 0.19 eV, so the permittivity is a rough one, from a coarse k-mesh that avoids the points of high symmetry.", "Aligned by the mean electrostatic potential, HSE06's valence-band top lies 0.14 eV below r²SCAN+rVV10's, and its conduction-band bottom 0.19 eV above r²SCAN+rVV10's, whose gap is 0.17 eV with the supercell's settings. These values leave out spin–orbit coupling, which narrows the ground state's gap by 0.11 eV. Unless it is said below, a deep level stays put while those edges move, so its depth changes by that edge's shift.", "The level (+1/−1) takes more than one electron at once (negative U), and there the charge 0 lies 0.10 eV higher.", "At a charge of +1, it has 1 Zn at 2.10 Å and 2 Sn at 2.16 Å, where Sb had 2 Zn at 2.63 Å and 2 Sn at 2.81 Å (of which 1 Zn is now 3.85 Å away), and lies 0.8 Å off the site. At a charge of −1, it has 2 Zn at 2.02 to 2.05 Å and 1 Sn at 2.09 Å, where Sb had 2 Zn at 2.63 Å and 2 Sn at 2.81 Å (of which 1 Sn is now 3.13 Å away), and lies 0.8 Å off the site.", "At a charge of −3 it or the atoms near it can rearrange, but the best such structure that was found misses being stable by 0.59 eV where it comes nearest: it has 2 Zn at 1.94 Å and 1 Sn at 2.22 Å, where Sb had 2 Zn at 2.63 Å and 2 Sn at 2.81 Å (of which 1 Sn is now 3.30 Å away), and lies 0.9 Å off the site, and one Sn atom has moved 0.9 Å towards the defect's site.", "These energies put the crystal 12 meV per atom above its competing phases of other formulas, which is within the functional's error, so it is taken as level with them, which narrows the chemical potentials' range or fixes them.", "At a charge of +1 the defect can capture an electron from the conduction-band bottom, which frees 0.27 eV. The atoms then move, by 5.5 amu^½ Å in mass-weighted distance, and give 0.24 eV to phonons, so the emission peaks at 0.03 eV. By the forces that set off that motion, the phonons' mean energy is 13 meV, and so the Huang–Rhys factor is 19. That makes the band 0.13 eV wide at half its height in the cold, and 0.27 eV at 300 K. The two states' parabolas cross 0.00 eV up, which is the classical barrier to capture without light. Any error in HSE06's gap passes into these energies. This capture is at the level (+1/0), 0.24 eV above the valence-band top and 0.27 eV below the conduction-band bottom. That isn't among the levels above, since the state at a charge of 0 misses being stable by 0.10 eV where it comes nearest. In that state, with one unpaired electron and 54% of the atoms' spin on one Sn, one As and one O, it has 1 Zn at 2.02 Å and 2 Sn at 2.08 to 2.29 Å, where Sb had 2 Zn at 2.63 Å and 2 Sn at 2.81 Å (of which 1 Zn is now 3.76 Å away), and lies 0.8 Å off the site. Stiff modes rule the phonons' mean energy, so the Huang–Rhys factor is a lower bound. By these energies so much of what the capture frees goes to phonons that it would hardly give light, so its peak and width are only for information. In our tests in GaN, this method's emission peaks were 0.15 to 0.9 eV too low.", "The size correction reaches 1.5 eV, so the energy at a charge of −3 is less sure. Only the nearest neighbours are listed, so longer bonds may be left out.", "The remaining notes are on the crystal's structure and ground state.", "In r²SCAN+rVV10, a gap as narrow as this crystal's is often half the real one, or less."], "on_the_method": {"known_error": "Twenty donors' levels were 0.15 eV from measured ones on average, but the seven deeper than 0.1 eV were 0.4 off and the worst 1.4; formation energies were 0.5 eV off for Schottky and Frenkel pairs, nearly all in halides, and a like calculation of neutral oxygen vacancies was 0.8 eV off."}}, "run_times": {"this_property": ["Our DFT code, r²SCAN single point, 2 runs (8 atoms): 11 s (45 k-points) and 29 s (180 k-points) on 4 vCPUs (AMD EPYC).", "Our DFT code, r²SCAN single point with band energies (8 atoms, 5×5×5 k-mesh, bands at 194 k-points): 17 s on 16 vCPUs (AMD EPYC).", "Our DFT code, r²SCAN single point with band energies, 2 runs (8 atoms, 5×5×5 k-mesh): 19 s (bands at 5 k-points) and 26 s (bands at 20 k-points) on 4 vCPUs (AMD EPYC).", "Our DFT code, HSE06 single point with band energies, 2 runs (8 atoms, 75 k-points): 2.2 min (bands at 3 k-points) and 3.0 min (bands at 5 k-points) on 16 vCPUs (AMD EPYC).", "Our DFT code, r²SCAN single point with band energies (8 atoms, 75 k-points, bands at 4 k-points): 13 s on 4 vCPUs (AMD EPYC).", "Our DFT code, r²SCAN DFPT permittivity and Born charges with their ground state (8 atoms, 36 k-points): 1.9 min on 16 vCPUs (AMD EPYC).", "Our DFT code, r²SCAN DFPT Γ-point phonons with their ground state (8 atoms, 36 k-points): 28 s on 16 vCPUs (AMD EPYC).", "pydefect, finite-size charge corrections, 19 runs: 2 to 3 s each on 4 vCPUs (AMD EPYC), summing to 44 s.", "Its runs, timed or not, include those on the perfect crystal, and any on an element, but not those behind its hull of competing phases."]}}